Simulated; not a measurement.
{"formula": "Sc4AgGa2Al", "space_group": "R-3m", "property": "electric field gradients and quadrupole couplings", "method": {"name": "r²SCAN", "program": "dft", "known_error": "In our tests on 74 crystals, 83 quadrupole couplings of various elements lay typically 10% from the measured ones, and within 25% four times in five, though small ones can be far off."}, "notes": ["The gradients are for atoms at rest. Vzz is the tensor's principal value of largest size. A coupling is the size of eQVzz/h, for the isotope's tabulated quadrupole moment Q (Stone, IAEA, INDC(NDS)-0833, 2021). A site's number counts its element's sites in the structure's order."], "caution": "Some of these results are doubtful; see the notes after them.", "values": {"sites": {"Sc1": {"Vzz_1e21_V_per_m2": -0.53, "asymmetry": 0.0, "isotope": "45Sc", "quadrupole_coupling_size_MHz": 2.81, "highest_NQR_line_MHz": 0.601}, "Sc2": {"Vzz_1e21_V_per_m2": 0.62, "asymmetry": 0.0, "isotope": "45Sc", "quadrupole_coupling_size_MHz": 3.29, "highest_NQR_line_MHz": 0.705}, "Ag": {"Vzz_1e21_V_per_m2": 0.57, "asymmetry": 0.0}, "Ga": {"Vzz_1e21_V_per_m2": 0.66, "asymmetry": 0.0, "isotope": "69Ga", "quadrupole_coupling_size_MHz": 2.74, "highest_NQR_line_MHz": 1.37}, "Al": {"Vzz_1e21_V_per_m2": -0.14, "asymmetry": 0.0, "Vzz_axis": "along c (towards a neighbouring Sc)", "isotope": "27Al", "quadrupole_coupling_size_MHz": 0.49, "highest_NQR_line_MHz": 0.147}}}, "structure": {"cell": {"a": 4.765, "c": 23.43}, "sites": [["Sc", "6c", 0, 0, 0.1246], ["Sc", "6c", 0, 0, 0.375], ["Ag", "3a", 0, 0, 0], ["Ga", "6c", 0, 0, 0.2515], ["Al", "3b", 0, 0, 0.5]], "relaxed_in": "r²SCAN", "starting_structure": "a calculated one from the Alexandria database"}, "ground_state": {"method": "r²SCAN", "program": "dft", "energy_above_hull_meV_per_atom": 52, "magnetic_order": "none"}, "notes_on_the_results": {"notes": ["By Löwdin's projections, Al's p orbital along the axis of Vzz holds 0.84 electrons, and the two across it 0.83 each on average. These counts move charge from anions to cations, so they compare only between sites with like neighbours, and to about 0.03 electron. In our tests an imbalance of under 0.2 electron followed the gradient poorly.", "At Sc1, Sc2, Ag and Ga, a coarser mesh of k-points may change the gradient by up to a quarter, or by 0.04 × 10²¹ V/m² where it is small."]}, "run_times": {"this_property": ["r²SCAN single point with electric field gradients, 2 runs (8 atoms): 8 s (1,323 k-points) and 13 s (2,916 k-points) on 16 vCPUs (AMD EPYC).", "r²SCAN single point (8 atoms, 784 k-points): 23 s on 4 vCPUs (AMD EPYC).", "Together these used 7.1 vCPU-minutes."]}}